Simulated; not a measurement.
{"formula": "Zr2Ga3", "space_group": "Fdd2", "property": "surface energy and work function", "of": {"face": "(0 1 0)", "terminations": ["Ga, with Zr at 0.72 Å beneath it as cut", "Zr, with Ga at 0.89 Å beneath it as cut"]}, "method": {"name": "r²SCAN on a slab", "program": "dft", "known_error": "In our r²SCAN tests, work functions were 0.2 eV too low on average and up to 0.7 (37 faces of 16 crystals), and five elements' mean surface energies within 21% of measurement; compounds' are untested."}, "notes": ["The surface stress is rough: in our test on one face of a metal, it went from 0.8 to 1.9 N/m with the mesh and the thickness.", "The slab's two sides differ, so its energy and stress are their means, and any pair of numbers is in the order of the terminations.", "The slab is bare and stoichiometric. A learned potential (PET-OMat) chose its cut and starting positions, from which r²SCAN relaxed it, with its middle held. A reconstruction may have been missed, and no other thickness was tried."], "structure": {"cell": {"a": 9.459, "b": 13.804, "c": 5.497}, "sites": [["Zr", "16b", 0.0714, 0.198, 0], ["Ga", "8a", 0, 0, 0.1412], ["Ga", "16b", 0.0703, 0.1169, 0.5093]], "relaxed_in": "r²SCAN", "starting_structure": "a calculated one from the Materials Project", "slab": {"atoms": 20, "thickness_A": 13.8, "surface_cell": {"a": 5.47, "b": 5.47, "gamma": 119.7}}}, "values": {"mean_surface_energy_J_per_m2": 1.91, "work_function_eV": [4.32, 3.08], "mean_tensile_surface_stress_averaged_over_directions_N_per_m": 1.7, "outer_atoms_move_out_from_slab_middle_A": [{"Ga": -0.04}, {"Zr": -0.31}]}, "ground_state": {"method": "r²SCAN", "program": "dft", "energy_above_hull_meV_per_atom": 0, "magnetic_order": "none"}, "notes_on_the_results": {"notes": ["The cut breaks 26.9 Zr–Ga (2.83 to 3.18 Å), 11.5 Zr–Zr (3.38 to 3.67 Å) and 7.7 Ga–Ga (2.59 to 2.67 Å) bonds per nm², for the two new faces together.", "Another cut of this face gives 1.87 J/m²."]}, "run_times": {"this_property": ["The learned potential PET-OMat, first guess at the structure, which DFT may not use (10 atoms): 8 s on 4 vCPUs (Intel Xeon).", "The learned potential PET-OMat, screening and relaxations of candidate slabs, 3 runs (at most 112 atoms): from 43 s (1 face) to 5.0 min (12 faces) on 16 vCPUs (AMD EPYC), summing to 6.7 min.", "r²SCAN relaxation in a fixed cell, 5 runs (cell with vacuum): from 39 s (20 atoms, 49 k-points, 5 steps) to 79 s (30 atoms, 35 k-points, 5 steps) on 16 vCPUs (AMD EPYC), summing to 5.0 min.", "r²SCAN single point, 9 runs: from 19 s (10 atoms, 10×10×10 k-mesh) to 98 s (30 atoms, 80 k-points, cell with vacuum) on 16 vCPUs (AMD EPYC), summing to 7.8 min.", "Together these used 5.2 vCPU-hours.", "These runs were for 5 cuts of its faces together."]}}